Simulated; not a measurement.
{"formula": "Mg2Mn12P7", "space_group": "P-6", "property": "relaxed structure and formation energy", "method": {"name": "r²SCAN", "program": "dft", "known_error": "On magnetic metals in our tests, it missed measured formation enthalpies by 0.08 eV per atom and volumes by 2% on average. Its competing phases and elements may have used any of our builds. Put on one zero, their energies agreed within 0.13 meV per atom in nine of ten, but about one magnetic run in fifty ended in another state."}, "notes": ["A learned potential took the relaxation's first steps, and DFT finished it. No distortion of lower symmetry was looked for, except any that an order of spins or orbitals brings, so the crystal may be unstable against one.", "The hull is built from a list of measured and predicted phases of these elements, in the same method. Most of those were relaxed by a learned potential and then loosely by DFT, which in a few left the potential's cell as it was.", "In our tests the cohesive energies of 22 transition metals missed by 0.4 eV per atom on average, and a compound carries its elements' errors in proportion.", "The states at the Fermi level are averaged over about 0.1 eV.", "A label such as Mg1 counts that element's sites, in the structure's order.", "Our list of phases has no other structure of this formula, so none was compared.", "r²SCAN can give a metal moments that are too large, or that the real one lacks, and can choose the wrong order.", "r²SCAN's large moments on Mn made several metals' volumes over 5% too large in our tests."], "caution": "Some of these results are doubtful; see the notes after them.", "structure": {"cell": {"a": 9.419, "c": 3.634}, "sites": [["Mg", "1a", 0, 0, 0], ["Mg", "1d", "1/3", "2/3", 0.5], ["Mn", "3j", 0.0966, 0.382, 0], ["Mn", "3j", 0.3871, 0.2194, 0], ["Mn", "3k", 0.055, 0.768, 0.5], ["Mn", "3k", 0.5328, 0.1021, 0.5], ["P", "1e", "2/3", "1/3", 0], ["P", "3j", 0.0892, 0.6258, 0], ["P", "3k", 0.2436, 0.0435, 0.5]], "relaxed_in": "r²SCAN", "before_relaxation": {"source": "a calculated one from the Alexandria database", "space_group": "P-6", "cell": {"a": 9.384, "c": 3.396}, "sites": [["Mg", "1a", 0, 0, 0], ["Mg", "1d", "1/3", "2/3", 0.5], ["Mn", "3j", 0.1007, 0.3903, 0], ["Mn", "3j", 0.3904, 0.2155, 0], ["Mn", "3k", 0.0495, 0.7696, 0.5], ["Mn", "3k", 0.5358, 0.1036, 0.5], ["P", "1e", "2/3", "1/3", 0], ["P", "3j", 0.0841, 0.6237, 0], ["P", "3k", 0.2479, 0.0403, 0.5]]}}, "values": {"formation_energy_eV_per_atom": -0.549, "energy_above_hull_meV_per_atom": 30, "cohesive_energy_eV_per_atom": 3.69, "band_gap_eV": 0.0, "states_at_fermi_level_per_eV_per_atom": 0.31, "unenhanced_sommerfeld_coefficient_mJ_per_K2_per_mol_of_atoms": 0.73, "density_g_per_cm3": 5.5, "volume_Å3_per_atom": 13.3, "magnetic_order": "antiferromagnetic", "kind_of_order_is_decided_in_this_method": true, "net_moment_μB_per_formula_unit": 0.0, "dimensions_of_bonding": 3, "is_polar": false, "nearest_neighbours_Å": {"Mn–P": 2.29, "Mg–P": 2.79}, "neighbours": {"Mg1 and Mg2": "6 P at 2.79 to 2.80 Å [MgP₆ trigonal prism]", "Mn1 and Mn3": "4 P at 2.30 to 2.39 Å and 5 Mn at 2.60 to 2.81 Å [MnP₄ tetrahedron, angles 99 to 115°]", "Mn2": "4 P (1 at 2.29, 1 at 2.36 and 2 at 2.37 Å) and 7 Mn at 2.60 to 2.81 Å [MnP₄ tetrahedron, angles 99 to 117°]", "Mn4": "5 P (1 at 2.49, 2 at 2.57 and 2 at 2.62 Å) and 7 Mn (1 at 2.75, 2 at 2.77 and 4 at 2.81 Å)", "P1": "9 Mn (3 at 2.29 and 6 at 2.62 Å)", "P2": "7 Mn at 2.33 to 2.57 Å and 2 Mg at 2.80 Å", "P3": "7 Mn at 2.30 to 2.49 Å and 2 Mg at 2.79 Å"}, "shortest_distances_of_other_pairs_Å": {"Mg–Mn": 3.08, "Mg–Mg": 3.63}, "lowest_mixture_of_other_formulas": [{"formula": "Mn2P", "space_group": "Pnma", "share_of_atoms": 0.809, "formation_energy_eV_per_atom": -0.553, "structure_is_by_analogy": true}, {"formula": "Mg3P2", "space_group": "Ia-3", "share_of_atoms": 0.159, "formation_energy_eV_per_atom": -0.824, "structure_is_from": "the Materials Project"}, {"formula": "Mn", "share_of_atoms": 0.032}], "energy_above_that_mixture_meV_per_atom": 30}, "notes_on_the_results": {"notes": ["Through its 6 P, each Mg shares faces with 2 Mg, edges with 12 Mn, and corners with 18 Mn. Through their 4 P, Mn1 and Mn3 each share edges with 3 Mg and 5 Mn, and corners with 2 Mg and 14 Mn (Mn–P–Mn 99 to 141°). Through its 4 P, Mn2 shares edges with 1 Mg and 7 Mn, and corners with 4 Mg and 12 Mn (Mn–P–Mn 100 to 141°). Through its 5 P, Mn4 shares edges with 1 Mg and 11 Mn, and corners with 4 Mg and 12 Mn (Mn–P–Mn 111 to 138°).", "The formation energy is relative to hcp Mg, antiferromagnetic δ-Mn (lower in r²SCAN than its usual form) and black P (measured enthalpies usually start from red P or else from white P, which lies higher).", "The Mn₂P in the mixture lies 18 meV per atom below a measured form, which is in space group P-62m (COD 1539073).", "The relaxed crystal is itself among the listed phases, one built by analogy with a form of Mg₂Co₁₂P₇.", "A non-collinear magnetic order, of which none was calculated, is likely to be lower.", "In its magnetic order, a distortion strains the crystal by up to 0.4% and shifts atoms by up to 0.05 Å, which is averaged out in the structure that is given."]}, "run_times": {"relaxation_and_ground_state": ["The learned potential PET-OMat, first guess at the structure, which DFT may not use (21 atoms): 9 s on 4 vCPUs (Intel Xeon).", "r²SCAN single point (21 atoms, 63 k-points, spin-polarised): 47 s on 4 vCPUs (AMD EPYC).", "r²SCAN single point, 116 runs (spin-polarised): from 7 s (21 atoms, 160 k-points, light settings) to 3.0 min (42 atoms, 252 k-points) on 16 vCPUs, summing to 62 min.", "r²SCAN relaxation, 11 runs (spin-polarised): from 18 s (21 atoms, 160 k-points, 2 steps) to 2.1 min (42 atoms, 84 k-points, 6 steps) on 16 vCPUs (AMD EPYC), summing to 12 min.", "r²SCAN single point with band energies (42 atoms, 160 k-points, bands at 140 k-points, spin-polarised): 4.2 min on 16 vCPUs (AMD EPYC).", "Together these used 21 vCPU-hours."]}}